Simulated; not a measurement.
{"formula": "La3PtCu", "space_group": "C2/m", "property": "relaxed structure and formation energy", "method": {"name": "r²SCAN", "program": "dft", "known_error": "On alloys and other crystals with few anions or none in our tests, it missed measured formation enthalpies by 0.05 eV per atom and volumes by 1.5% on average. Its competing phases and elements may have used any of our builds. Put on one zero, their energies agreed within 0.13 meV per atom in nine of ten, but about one magnetic run in fifty ended in another state."}, "notes": ["A learned potential took the relaxation's first steps, and DFT finished it. No distortion of lower symmetry was looked for, except any that an order of spins or orbitals brings, so the crystal may be unstable against one.", "The values with spin–orbit coupling rest on a further run, with no atom moved and the spins started along c. All the others leave it out.", "The hull is built from a list of measured and predicted phases of these elements, in the same method. Most of those were relaxed by a learned potential and then loosely by DFT, which in a few left the potential's cell as it was.", "In our tests the cohesive energies of 22 transition metals missed by 0.4 eV per atom on average, and a compound carries its elements' errors in proportion.", "The states at the Fermi level are averaged over about 0.1 eV.", "A label such as La1 counts that element's sites, in the structure's order.", "The formation energy is relative to double hcp La, fcc Pt and fcc Cu.", "Our list of phases has no other structure of this formula, so none was compared."], "caution": "Some of these results are doubtful; see the notes after them.", "structure": {"cell": {"a": 20.572, "b": 4.044, "c": 6.983, "beta": 99.85}, "sites": [["La", "4i", 0.0078, 0, 0.2506], ["La", "4i", 0.1802, 0, 0.1165], ["La", "4i", 0.3655, 0, 0.398], ["Pt", "4i", 0.4221, 0, 0.9804], ["Cu", "4i", 0.2383, 0, 0.5942]], "relaxed_in": "r²SCAN", "before_relaxation": {"source": "a calculated one from the Alexandria database", "space_group": "C2/m", "cell": {"a": 20.587, "b": 4.089, "c": 6.847, "beta": 99.57}, "sites": [["La", "4i", 0.0078, 0, 0.2545], ["La", "4i", 0.18, 0, 0.1144], ["La", "4i", 0.3678, 0, 0.4012], ["Pt", "4i", 0.4219, 0, 0.978], ["Cu", "4i", 0.2376, 0, 0.5972]]}}, "values": {"formation_energy_eV_per_atom": -0.553, "energy_above_hull_meV_per_atom": 70, "cohesive_energy_eV_per_atom": 4.83, "band_gap_eV": 0.0, "states_at_fermi_level_per_eV_per_atom": 0.86, "unenhanced_sommerfeld_coefficient_mJ_per_K2_per_mol_of_atoms": 2.04, "density_g_per_cm3": 7.84, "volume_Å3_per_atom": 28.62, "magnetic_order": "ferromagnetic", "kind_of_order_is_decided_in_this_method": false, "net_moment_μB_per_formula_unit": 0.62, "formation_energy_with_spin_orbit_eV_per_atom": -0.543, "band_gap_with_spin_orbit_eV": 0.0, "states_at_fermi_level_with_spin_orbit_per_eV_per_atom": 0.87, "dimensions_of_bonding": 3, "is_polar": false, "nearest_neighbours_Å": {"Cu–Cu": 2.5, "La–Pt": 2.91, "La–Cu": 2.95}, "neighbours": {"La1": "4 Pt (2 at 3.09 and 2 at 3.10 Å) and 7 La at 3.46 to 3.84 Å", "La2": "2 Pt at 2.91 Å, 3 Cu (2 at 3.13 and 1 at 3.35 Å) and 10 La at 3.82 to 4.19 Å [1 more Cu at 4.03 Å]", "La3": "3 Cu (2 at 2.95 and 1 at 3.16 Å), 1 Pt at 3.32 Å and 11 La at 3.84 to 4.19 Å [1 more Pt at 4.03 Å]", "Pt": "7 La at 2.91 to 3.32 Å and 1 Pt at 3.17 Å", "Cu": "2 Cu at 2.50 Å (108° apart) and 6 La at 2.95 to 3.35 Å"}, "lowest_mixture_of_other_formulas": [{"formula": "La7Pt3", "space_group": "P6_3mc", "share_of_atoms": 0.667, "formation_energy_eV_per_atom": -0.844, "structure_is_from": "the Materials Project"}, {"formula": "LaCu2", "space_group": "P6/mmm", "share_of_atoms": 0.2, "formation_energy_eV_per_atom": -0.195, "structure_is_from": "the Materials Project"}, {"formula": "LaCu", "space_group": "Pnma", "share_of_atoms": 0.133, "formation_energy_eV_per_atom": -0.162, "structure_is_from": "the Materials Project"}], "energy_above_that_mixture_meV_per_atom": 70}, "notes_on_the_results": {"notes": ["The magnetic order is undecided, since the lowest states are too close to rank with confidence. DFT often gives a metal weak moments that the real one lacks, so this one's may not be real."]}, "run_times": {"relaxation_and_ground_state": ["The learned potential PET-MAD, first guess at the structure, which DFT may not use (10 atoms): 10 s on 4 vCPUs (Intel Xeon).", "r²SCAN single point, 2 runs (10 atoms): 18 s (135 k-points, light settings) and 32 s (36 k-points, spin-polarised) on 4 vCPUs (AMD EPYC).", "r²SCAN single point, 11 runs (10 atoms): from 11 s (336 k-points) to 55 s (336 k-points, spin-polarised) on 16 vCPUs (AMD EPYC), summing to 5.9 min.", "r²SCAN relaxation, 2 runs (10 atoms, 144 k-points): 25 s (8 steps) and 82 s (spin-polarised, 7 steps) on 16 vCPUs (AMD EPYC).", "r²SCAN single point with band energies (10 atoms, 336 k-points, bands at 254 k-points, spin-polarised): 82 s on 16 vCPUs (AMD EPYC).", "r²SCAN single point with density of states (10 atoms, 100 k-points, 800-point k-mesh for the density of states, spin-polarised): 36 s on 16 vCPUs (AMD EPYC).", "r²SCAN+SOC single point with density of states (10 atoms, 100 k-points, 800-point k-mesh for the density of states): 2.9 min on 16 vCPUs (AMD EPYC).", "Together these used 3.4 vCPU-hours."]}}